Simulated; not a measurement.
{"property": "adsorption energy", "adsorbate": "HNsBu2", "adsorbate_name": "di-sec-butylamine", "adsorbate_formula": "C8H19N", "surface": "bare Cu(111)", "series": ["Adsorption of the secondary amines on bare Cu(111), changing the alkyl groups", "Adsorption of HNsBu2 on the metals, nitrides and oxides that meet in selective deposition, changing the surface"], "definition": "The energy of the slab with one adsorbate, less those of the relaxed clean slab and the free adsorbate, so that a negative one means binding. It has no zero-point, thermal or spin–orbit term.", "method": "Plane-wave PAW DFT, with a dipole correction and Gaussian smearing of 0.2 eV, extrapolated to none. r²SCAN+rVV10 relaxed the slabs at a cutoff of 570 eV with a shifted 2×2 mesh, and their energies are single points with a shifted 3×3 mesh. rev-vdW-DF2 and vdW-DF2 each relaxed the lowest structure and its references again, with no search of its own (so a looser form may be lower in it) and with the slab scaled to its own lattice, at 510 eV (570 for vdW-DF2). The free adsorbate is in a box, at Γ with 0.01 eV of smearing, relaxed from a conformer that the learned potential OrbMol chose. The DFT code's cutoffs are the middle of a smooth edge, and its single points have its search for lower electronic states. The slab's runs have no spin.", "slab": "The slab was cut from the bulk crystal, with 4 atomic layers. The lowest 2 are held at the bulk's places. Its pattern was then repeated in a wider cell. Its cell has 108 Cu, and one adsorbate on one side, which is 0.67 per nm².", "search": "The learned potential PET-MAD with D3 and another learned potential proposed poses from 240 starts and 48 further moves. DFT took a few steps in 10 trials, and went on to relax 3. The search was for the whole molecule, and didn't look for its reactions, whose products may lie much lower. Starts were put in contact, so a barrier may lie between the gas and a structure here.", "known_errors": "Against 16 measured energies of NH₃ and small organic molecules on Cu, Ag, Au and Pt, r²SCAN+rVV10 failed our check. It missed them by 0.22 eV on average (31% of their mean), always binding too strongly, and changes between like cases by 0.22 eV (42%). The other methods' errors in the energies were 11% in rev-vdW-DF2, 34% in vdW-DF2 and 55% in RPBE (4 cases). Against the RPA on its own structures, on Cu, Ru, Mo and TiN, r²SCAN+rVV10 bound molecules more strongly by 0.42 eV on average (44%, in 38 cases), and atoms and radicals by 0.45 eV (12%, in 17). rev-vdW-DF2 did so by 21% and 13%. In 70 random cases, two searches that were at least as thorough as this one differed by over 0.05 eV in five (by up to 1.2 eV, or about 50%), and in a sixth only one of them found a minimum with the molecule whole. So a lower structure is missed in a few per cent or more. In 25 cases, 1.3 to 2 times the area moved the energy by 0.02 eV on average (1%), and 0.19 at most. On ten metallic faces two more held layers moved CO's and O's energies by 0.06 eV on average (2%), and by 0.13 at most.", "adsorption_energy_eV": {"r²SCAN+rVV10": -1.35, "rev-vdW-DF2": -1.05, "vdW-DF2": -0.73}, "agreement": "The 3 functionals agree on the sign. They span 0.62 eV, or 46% of r²SCAN+rVV10's value.", "log10_of_the_desorption_rate_per_s": {"about": "Only an estimate, which takes the binding energy for the barrier. Its prefactor of 1e16 per second is assumed, and could be off by two or three powers of ten. Each 0.1 eV of error in the energy is about another, and r²SCAN+rVV10 mostly binds too strongly, so the true rate is probably higher, and may lie outside the range. A reaction may come first.", "150 °C": {"r²SCAN+rVV10": 0, "range_over_the_functionals": [0, 7]}, "300 °C": {"r²SCAN+rVV10": 4, "range_over_the_functionals": [4, 10]}}, "in_r²SCAN+rVV10": {"geometry": {"about": "A bond here is a distance within 0.4 Å of the sum of two covalent radii, or 0.3 Å with H.", "binding": "Its N is bonded to 1 Cu of the surface.", "bonds_to_the_surface": {"adsorbate N (which had bonds to 2 C and 1 H) to surface Cu": {"ang": [2.18], "bond_index_ICOBI": [0.19]}}, "height_of_its_lowest_N_over_the_outermost_Cu_ang": 2.41, "its_most_changed_bonds_free_and_adsorbed_ang": {"C–N": [[1.466, 1.502], [1.464, 1.495]], "C–C": [[1.529, 1.515], [1.524, 1.519], [1.529, 1.532], [1.524, 1.521]], "C–H": [[1.096, 1.107], [1.092, 1.1], [1.096, 1.104], [1.106, 1.099]]}, "angles_free_and_adsorbed_deg": {"at its bonded N": [[108.0, 109.7, 115.5], [104.5, 105.8, 114.4]]}, "largest_move_in_the_slab_but_for_H_ang": {"Cu": 0.24}, "shortest_distance_to_its_periodic_images_ang": 5.97}, "parts_of_the_energy_eV": {"straining_the_slab": 0.14, "straining_the_adsorbate": 0.23, "between_its_periodic_images_without_the_slab": 0.0, "joining_the_two_in_those_shapes": -1.72}, "rVV10's_term_within_the_whole_eV": -0.74, "bader_charges_e": {"net_on_the_adsorbate's_atoms": 0.04, "at_its_closest_bonds_before_and_after": {"adsorbate N (which had bonds to 2 C and 1 H)": [-1.04, -1.02], "surface Cu": [-0.03, 0.17]}}, "dipole_of_the_free_adsorbate_debye": 1.01, "work_function_clean_and_covered_eV": [4.94, 3.89], "d_band_centre_of_the_clean_site_from_the_fermi_level_eV": {"Cu": -2.6}, "other_relaxed_structures": [{"binding": "Its N is bonded to 1 Cu of the surface.", "closest_bonds": ["adsorbate N (which had bonds to 2 C and 1 H) to surface Cu, 2.34 Å"], "energy_from_the_same_zero_eV": -1.18}], "structure": {"about": "In Å, from the slab's nearest atom, with z along the outward normal.", "cell_ang": [[13.081, 0.0, 0.0], [-6.541, 11.329, 0.0], [0.0, 0.0, 30.0]], "adsorbate": ["C -2.66 -1.75 3.33", "C -1.21 -1.83 3.79", "C -0.19 -1.57 2.68", "C 1.20 -2.02 3.07", "N -0.24 -0.16 2.16", "C 0.33 0.86 3.11", "C 1.80 1.14 2.87", "C -0.46 2.16 3.03", "C -1.95 2.06 3.32", "H -2.86 -2.48 2.54", "H -2.94 -0.77 2.94", "H -3.35 -1.97 4.16", "H -1.02 -2.83 4.17", "H -1.03 -1.15 4.63", "H -0.51 -2.19 1.82", "H 1.55 -1.53 3.98", "H 1.19 -3.09 3.25", "H 1.93 -1.83 2.27", "H -1.23 0.05 2.09", "H 0.20 0.46 4.12", "H 2.20 1.76 3.67", "H 2.41 0.24 2.80", "H 1.93 1.71 1.94", "H -0.32 2.60 2.02", "H 0.01 2.87 3.72", "H -2.40 3.05 3.38", "H -2.13 1.54 4.27", "H -2.50 1.54 2.53"], "nearest_atoms_of_the_slab": ["Cu 0.00 0.00 0.00", "Cu -0.02 -2.55 -0.28", "Cu 2.18 1.27 -0.26", "Cu -0.02 2.54 -0.26", "Cu 2.18 -1.28 -0.27", "Cu -2.23 1.26 -0.27", "Cu -2.23 -1.27 -0.29", "Cu 2.17 3.79 -0.25", "Cu -2.21 -3.79 -0.26", "Cu -4.39 -2.53 -0.25", "Cu -2.21 3.78 -0.26", "Cu 2.16 -3.79 -0.25", "Cu -0.02 5.04 -0.25", "Cu 4.35 2.52 -0.25", "Cu -4.39 2.52 -0.24", "Cu 4.35 -2.53 -0.24", "Cu -0.02 -5.05 -0.25", "Cu -4.39 0.00 -0.24", "Cu 4.35 -0.01 -0.25"]}}, "as_the_other_functionals_relaxed_it": {"rev-vdW-DF2": {"lattice_longer_by_percent": 1.3, "bond_from_its_N_to_Cu_ang": 2.23}, "vdW-DF2": {"lattice_longer_by_percent": 5.4, "binding": "Its N is near enough to the surface's Cu for a long or partial bond.", "distance_from_its_N_to_Cu_ang": 2.45}}, "orbital_levels_from_the_vacuum_eV": {"about": "An empty level within 1.2 eV of the vacuum is left out.", "r²SCAN+rVV10": {"free_adsorbate": {"highest_filled": -5.16}}}, "runs_below": "They are those on the slab with its adsorbate, and any that ran out of memory. The references' had like inputs, and are left out with their warnings. The first steps were stopped after six on purpose, which the DFT code can call a failure.", "run_times": ["run in the DFT code that needed more memory, 2 runs: 50 to 210 s each on 8 vCPUs (AMD EPYC).", "relaxations with a learned potential, and not DFT (136 atoms): 42 s on one shared H100.", "search for poses with the learned potential PET-MAD-S 1.6.0 and D3 (136 atoms): 1,906 s on 16 vCPUs (AMD EPYC).", "r²SCAN+rVV10 first steps from several poses in the DFT code, 3 runs (136 atoms): 1,650 to 4,111 s each on 8 vCPUs (AMD EPYC, Intel Xeon).", "r²SCAN+rVV10 relaxation, 3 runs (136 atoms): 315 to 933 s each on 8 vCPUs (AMD EPYC).", "r²SCAN+rVV10 single point, 2 runs (136 atoms): 570 to 1,117 s each on 16 vCPUs (AMD EPYC).", "rev-vdW-DF2 relaxation (136 atoms): 2,591 s on 8 vCPUs (AMD EPYC).", "rev-vdW-DF2 single point (136 atoms): 169 s on 16 vCPUs (AMD EPYC).", "vdW-DF2 relaxation (136 atoms): 596 s on 16 vCPUs (AMD EPYC).", "vdW-DF2 single point (136 atoms): 114 s on 32 vCPUs (AMD EPYC)."]}